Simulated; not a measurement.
{"formula": "BeSe", "space_group": "F-43m", "property": "surface energy and band edges", "of": {"face": "(3 3 1)", "terminations": ["Se, with Be at 0.30 Å beneath it as cut", "Be, with Se at 0.30 Å beneath it as cut"]}, "method": {"name": "r²SCAN on a slab", "program": "dft"}, "notes": ["The cut breaks 10.3 Be–Se (2.24 Å) bonds per nm², for the two new faces together.", "The slab's two sides differ, so its energy and stress are their means, and any pair of numbers is in the order of the terminations.", "The slab is bare and stoichiometric. A learned potential (PET-OMat) chose its cut.", "The remaining notes are on the crystal's structure and ground state.", "The gap in r²SCAN is typically 20 to 30% too narrow, by our tests."], "caution": "Some of these results are doubtful; see the notes after them.", "structure": {"cell": {"a": 5.163}, "sites": [["Be", "4a", 0, 0, 0], ["Se", "4c", 0.25, 0.25, 0.25]], "relaxed_in": "r²SCAN", "starting_structure": "a calculated one from the Materials Project", "slab": {"atoms": 36, "thickness_A": 21.3, "surface_cell": {"a": 3.65, "b": 8.16, "gamma": 77.1}}}, "values": {"mean_surface_energy_J_per_m2": null, "ionisation_energy_eV": null, "electron_affinity_eV": null}, "ground_state": {"method": "r²SCAN", "program": "dft", "energy_above_hull_meV_per_atom": 0, "magnetic_order": "none"}, "notes_on_the_results": {"notes": ["As cut, the slab has an electric field inside, from a polar cut or from charge that passes between its sides, and it wasn't relaxed. Another termination of this face needn't have one. Such a field tilts a slab's levels, and makes its energy depend on its thickness. So its figures are unreliable, and none is given as a value."], "on_the_method": {"known_error": "None applies, since it gives no value."}}, "run_times": {"this_property": ["The learned potential PET-OMat, screening and relaxations of candidate slabs, 3 runs (at most 128 atoms): from 46 s (1 face) to 77 s (7 faces) on 16 vCPUs (AMD EPYC), summing to 3.0 min.", "r²SCAN relaxation in a fixed cell, 4 runs (cell with vacuum): from 12 s (18 atoms, 20 k-points, 3 steps) to 3.5 min (80 atoms, 6 k-points, 5 steps) on 16 vCPUs (AMD EPYC), summing to 6.9 min.", "r²SCAN single point, 6 runs: from 4 s (2 atoms, 336 k-points) to 27 s (24 atoms, 24 k-points, cell with vacuum) on 4 vCPUs (AMD EPYC), summing to 72 s.", "r²SCAN single point, 7 runs: from 17 s (2 atoms, 5,775 k-points) to 2.5 min (80 atoms, 9 k-points, cell with vacuum) on 16 vCPUs (AMD EPYC), summing to 8.7 min.", "r²SCAN single point with band energies, 2 runs (cell with vacuum): 19 s (24 atoms, 24 k-points, bands at 33 k-points) and 4.2 min (80 atoms, 9 k-points, bands at 20 k-points) on 16 vCPUs (AMD EPYC).", "r²SCAN single point with band energies, 2 runs (2 atoms, bands at 1 k-point): 2 s (5×5×5 k-mesh) and 2 s (6×6×6 k-mesh) on 4 vCPUs (AMD EPYC).", "HSE06 single point with band energies (2 atoms, 5×5×5 k-mesh, bands at 2 k-points): 4 s on 16 vCPUs (AMD EPYC).", "HSE06 single point, 2 runs (cell with vacuum): 34 s (18 atoms, 12 k-points) and 5.4 min (60 atoms, 4 k-points) on 16 vCPUs (AMD EPYC).", "Together these used 7.8 vCPU-hours.", "These runs were for 3 cuts of its faces together."]}}